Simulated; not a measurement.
{"formula": "BaZnIn2Sn", "space_group": "I4mm", "property": "orbital make-up of the electronic states", "method": {"name": "r²SCAN, with Löwdin's projections of the states", "program": "our DFT code", "known_error": "In our tests on 61 crystals, our DFT code and VASP agreed within 0.05 eV on a centre and 1 point on a share nine times in ten, but another choice of orbitals often changes a share by 10 to 60% of itself, and typically moves a centre by 0.1 eV, or by 0.3 for an early metal's d and 0.7 for a metal's p."}, "notes": ["Our DFT code projects the states on free atoms' orbitals, made orthogonal by Löwdin's method, and our own script averages over energy, so counts and shares are approximate.", "A shell's centre is the mean energy of the middle 80% of its filled states, over all its element's atoms, and its marks are the means around their 10% and 90% points. Its count includes its share of the bonds, so a formally empty shell has one too.", "In our tests against measurement (in arXiv:1505.05245 and arXiv:2007.11150), r²SCAN put the d states of Zn and Cd 1.6 to 3.2 eV too high.", "Energies are from the Fermi level, and states are counted down to −17 eV. A shell may have gaps between its marks, so its centre is a mean and needn't be a level. Weight in a distant band can pull a mark far out, and the centre too.", "Densities of states are of both spins, and are converged to about 5%, except beside narrow peaks and in dips. Those at the Fermi level are averaged over about 0.1 eV, so beside a steep edge they take in its tail.", "The rest of the states lies in shells that aren't named, such as most elements' outer s, or in no orbital, as between the atoms. Most metals' empty p shells aren't projected on, so their neighbours' counts and shares take in part of that weight.", "The empty d shell of Ba is projected on for the shares, and not for the counts.", "The d shell of Ba is wide enough to take in part of the neighbours' states, so its weight at the Fermi level can be too high.", "These states are calculated without spin–orbit coupling, which would split Ba 5p, In 5p and Sn 5p."], "structure": {"cell": {"a": 4.89, "c": 11.639}, "sites": [["Ba", "2a", 0, 0, 0], ["Zn", "2a", 0, 0, 0.3719], ["In", "4b", 0, 0.5, 0.2579], ["Sn", "2a", 0, 0, 0.6034]], "relaxed_in": "r²SCAN", "starting_structure": "a guess, made by putting other elements into another crystal's structure, and relaxing or resizing it with learned potentials"}, "values": {"filled_shells": {"Ba 5p": {"electrons_per_atom": 6.0, "centre_eV": -14.21, "lower_mark_eV": -14.3, "upper_mark_eV": -13.9}, "Zn 3d": {"electrons_per_atom": 10.0, "centre_eV": -7.69, "lower_mark_eV": -7.8, "upper_mark_eV": -7.5}, "In 5s": {"electrons_per_atom": 1.4, "centre_eV": -5.32, "lower_mark_eV": -8.8, "upper_mark_eV": -1.4}, "In 5p": {"electrons_per_atom": 2.4, "centre_eV": -3.06, "lower_mark_eV": -8.0, "upper_mark_eV": -0.7}, "Sn 5s": {"electrons_per_atom": 1.5, "centre_eV": -7.53, "lower_mark_eV": -9.3, "upper_mark_eV": -3.6}, "Sn 5p": {"electrons_per_atom": 3.2, "centre_eV": -2.69, "lower_mark_eV": -6.4, "upper_mark_eV": -0.8}}, "states_at_the_fermi_level_per_eV_per_atom": 0.21, "mean_states_per_eV_per_atom_in_ranges_from_the_fermi_level": {"−1.5 to 0 eV": 0.37, "−0.3 to 0 eV": 0.27, "0 to 0.3 eV": 0.19, "0 to 1.5 eV": 0.43}, "shares_at_the_fermi_level_percent": {"In 5p": 39, "Sn 5p": 21, "Ba 5d": 18, "In 5s": 11, "Sn 5s": 1, "the rest": 9}, "states_at_the_fermi_level_per_eV_per_atom_of_its_element": {"Ba 5d": 0.19, "Zn 3d": 0.004, "In 5s": 0.059, "In 5p": 0.21, "Sn 5s": 0.009, "Sn 5p": 0.22}}, "ground_state": {"method": "r²SCAN", "program": "our DFT code", "energy_above_hull_meV_per_atom": 7, "magnetic_order": "none"}, "notes_on_the_results": {"notes": ["Within 1.5 eV of the Fermi level the density of states, per eV and atom and averaged over about 0.1 eV, is highest (0.70) at +1.15 eV. Within 1.5 eV of the Fermi level it is lowest (0.17) at +0.10 eV."]}, "run_times": {"this_property": ["Our DFT code, r²SCAN single point with density of states, 2 runs (5 atoms, 8×8×8 k-mesh, 15×15×15 k-mesh for the density of states): 84 s each on 4 vCPUs (AMD EPYC).", "Of these, the runs added for the analysis of the shells (methods run: r²SCAN) used 5.6 vCPU-minutes.", "Of these, the runs added for the analysis of the Fermi level (methods run: r²SCAN) used 5.6 vCPU-minutes.", "A calculation may also rest on runs that weren't added for it."]}}